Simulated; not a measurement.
{"formula": "Sc2Pd2Ga3Ge", "space_group": "Cm", "property": "plasma frequency and Fermi velocity", "method": {"name": "r²SCAN", "program": "The DFT code and BoltzTraP2 26.3.1", "known_error": "In our tests on 28 metals, its plasma frequencies missed the measured ones by 13% in the median and were mostly too high, most of all in the magnets Fe and FeSn, at 1.7 and 2.6 times the measured."}, "notes": ["BoltzTraP2 interpolated the bands from 414 irreducible k-points. The sums over the Fermi surface are at 300 K, without spin–orbit coupling. The plasma frequency is Drude's, unscreened. All electrons are taken to have one mean free path λ, which isn't calculated. Correlations that make electrons heavier are left out."], "values": {"plasma_frequency_eV": 3.4, "rms_fermi_velocity_1e5_m_per_s": 5.28, "resistivity_times_mean_free_path_1e-16_ohm_m2": 25.0, "lowest_plasma_frequency_eV": 2.41, "highest_plasma_frequency_eV": 3.82, "resistivity_times_mean_free_path_along_best_axis_1e-16_ohm_m2": 18.6, "resistivity_times_mean_free_path_along_worst_axis_1e-16_ohm_m2": 44.7}, "structure": {"cell": {"a": 9.851, "b": 4.255, "c": 6.392, "beta": 90.39}, "sites": [["Sc", "2a", 0, 0, 0], ["Sc", "2a", 0.1667, 0, 0.501], ["Pd", "2a", 0.2856, 0, 0.9982], ["Pd", "2a", 0.8812, 0, 0.5068], ["Ga", "2a", 0.458, 0, 0.2989], ["Ga", "2a", 0.7088, 0, 0.802], ["Ga", "2a", 0.7119, 0, 0.2044], ["Ge", "2a", 0.4599, 0, 0.7054]], "relaxed_in": "r²SCAN", "starting_structure": "a calculated one from the Open Quantum Materials Database"}, "ground_state": {"method": "r²SCAN", "program": "dft", "energy_above_hull_meV_per_atom": 15, "magnetic_order": "none"}, "notes_on_the_results": {"notes": ["The plasma frequency is 3.82 eV along b, 3.78 along a and 2.41 along c, with a root mean square of 3.40. On their own k-mesh, these sums have 0.27 states per eV and atom at the Fermi level.", "The resistivity times λ is 18.6 × 10⁻¹⁶ Ω m² along b, 22.8 along a and 44.7 along c, with a harmonic mean of 25.0."]}, "run_times": {"this_property": ["r²SCAN single point with band energies, 3 runs (8 atoms, 320 k-points): from 13 s (bands at 164 k-points) to 23 s (bands at 320 k-points) on 16 vCPUs (AMD EPYC), summing to 55 s.", "BoltzTraP2, band interpolation and Boltzmann transport, 2 runs (8 atoms, 6 bands): 5 s (164 irreducible k-points) and 9 s (414 irreducible k-points) on 4 vCPUs (AMD EPYC).", "Together these used 16 vCPU-minutes."]}}